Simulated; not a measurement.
{"formula": "Si2ON2", "space_group": "Cmc2_1", "property": "point defect", "of": {"defect": "interstitial Si"}, "method": {"name": "HSE06 supercell at one k-point, with the atoms relaxed from where r²SCAN left them after a search in PBEsol, and corrected for its size, with r²SCAN's changes of energy in a larger supercell of 160 atoms", "program": "VASP 6.6.1, with our DFT code for the band gap and the permittivities, and pydefect 0.10.1 for the correction", "known_error": "This sort of defect wasn't checked systematically, but donors' levels deeper than 0.1 eV were 0.3 eV from measured ones on average, and anion vacancies' 0.5 eV; those tests had no larger supercell and no relaxation in the hybrid."}, "notes": ["Charges from +4 to −4 were calculated, in a supercell of 80 atoms whose images lie 10.5 Å apart. There, at one mean-value k-point, away from Γ, VASP relaxed 55 defect structures with PBEsol, and then, with r²SCAN, the best at each charge that the defect held. A relaxation stops, often at its first step in the second functional, once it is predicted to gain under 4 meV more in the first or 8 meV in the second, and that gain is counted. One that runs out of steps may have up to 50 meV left. The size correction (after Kumagai and Oba) uses a static permittivity of 5.3 to 6.4 by axis.", "Each charge's spin was chosen in PBEsol, at a k-point that splits degenerate levels, so a higher one may be the true one. Only its likeliest places were calculated, so a lower one may have been missed. Only the nearest neighbours are listed, so longer bonds may be left out.", "The remaining notes are on the crystal's structure and ground state.", "The gap in r²SCAN is typically 20 to 30% too narrow, by our tests."], "caution": "Some of these results are doubtful; see the notes after them.", "values": {"host_band_gap_eV": 6.59, "stable_charges": [3, 2, 1, 0, -1, -2], "transition_levels": [{"charges": "+3/+2", "above_valence_band_eV": 0.38, "below_conduction_band_eV": 6.21}, {"charges": "+2/+1", "above_valence_band_eV": 2.64, "below_conduction_band_eV": 3.95}, {"charges": "+1/0", "above_valence_band_eV": 3.85, "below_conduction_band_eV": 2.73}, {"charges": "0/-1", "above_valence_band_eV": 4.79, "below_conduction_band_eV": 1.8}, {"charges": "-1/-2", "above_valence_band_eV": 4.88, "below_conduction_band_eV": 1.71}], "capture_of_a_carrier": {"charge_before": 0, "captures": "hole", "zero_phonon_line_eV": 3.85, "relaxation_energy_eV": 1.63, "mean_phonon_energy_meV": 59, "huang_rhys_factor": 27.4, "classical_barrier_to_nonradiative_capture_eV": 0.76, "emission_peak_if_radiative_eV": 2.22, "emission_width_at_300_K_eV": 0.81}}, "structure": {"cell": {"a": 8.885, "b": 5.501, "c": 4.856}, "sites": [["Si", "8b", 0.1768, 0.1506, 0], ["O", "4a", 0, 0.2108, 0.0513], ["N", "8b", 0.2183, 0.1241, 0.6552]], "relaxed_in": "r²SCAN", "starting_structure": "a measured one from the Crystallography Open Database"}, "ground_state": {"method": "r²SCAN", "program": "our DFT code", "energy_above_hull_meV_per_atom": 0, "magnetic_order": "none"}, "notes_on_the_results": {"notes": ["VASP then relaxed the perfect cell and nine of the defect's structures in HSE06, on the same lattice. The perfect cell's atoms moved by up to 0.03 Å, which gained 0.02 eV, and the defect's structures were given the same moves beforehand. The valence-band top is the perfect cell's highest level, moved by r²SCAN's step from its k-point to the true top. The gap of 6.59 eV is HSE06's by our DFT code on r²SCAN's structure, less the 0.02 eV by which relaxing narrowed it at the cell's k-point.", "With r²SCAN, VASP also relaxed the states that are stable or nearly so in a larger supercell, of 160 atoms whose images lie 13.2 Å apart, and corrected them likewise. That changed their energies by −0.06 eV at +3, −0.03 eV at +2, +0.04 eV at +1, +0.07 eV at 0, +0.01 eV at −1, +0.06 eV at −2 and +0.21 eV at −4. HSE06 wasn't run in that cell, and its energies at those charges are given the same changes.", "As the Fermi level rises through the gap, the defect's charge goes from +3 to +2, then +1, then 0, then −1, then −2. (+3/+2) lies 0.38 eV above the valence-band top and 6.21 eV below the conduction-band bottom. (+2/+1) lies 2.64 eV above the valence-band top and 3.95 eV below the conduction-band bottom. (+1/0) lies 3.85 eV above the valence-band top and 2.73 eV below the conduction-band bottom. (0/−1) lies 4.79 eV above the valence-band top and 1.80 eV below the conduction-band bottom. (−1/−2) lies 4.88 eV above the valence-band top and 1.71 eV below the conduction-band bottom.", "Counting from the valence-band top, the study from r²SCAN's energies, in HSE06's gap of 6.61 eV on r²SCAN's structure, has (+3/+2) at 0.49 eV; (+2/+1) at 2.64 eV; (+1/0) at 3.90 eV; (0/−1) at 4.71 eV; (−1/−2) at 4.90 eV.", "At a charge of +2, it has 1 O at 1.92 Å and 2 N at 2.20 Å. At a charge of +1, with one unpaired electron and 71% of the atoms' spin on one Si, it has 1 O at 1.96 Å and 1 N at 2.22 Å. At a charge of +3, with one unpaired electron and 56% of the atoms' spin on one Si, it has 2 O at 1.79 Å and 2 N at 1.96 Å. At a charge of 0, it has 2 N at 2.19 Å, 2 Si at 2.38 to 2.59 Å and 1 O at 2.47 Å. At a charge of −1, with one unpaired electron and 54% of the atoms' spin on one Si, it has 2 O at 2.10 to 2.43 Å and 2 Si at 2.34 Å.", "At a charge of −4 it can rearrange, but the best such structure that was found misses being stable by 0.18 eV where it comes nearest: it has 3 Si at 2.31 to 2.40 Å, 1 O at 2.66 Å and 1 N at 2.78 Å, and 2 O atoms have moved 0.7 to 0.8 Å away from it.", "The defect's own relaxation in HSE06 gained 0.03 eV at +4, 0.02 eV at +3, 0.02 eV at +2, 0.02 eV at +1, 0.02 eV at 0, 0.01 eV at −1, 0.03 eV at −2, 0.03 eV at −3 and 0.03 eV at −4.", "At a charge of 0 the defect can capture a hole from the valence-band top, which frees 3.85 eV. The atoms then move, by 4.2 amu^½ Å in mass-weighted distance, and give 1.63 eV to phonons, so the emission peaks at 2.22 eV. Of that relaxation, 0.33 eV is the correction for the cell's size, mostly for the ions' polarisation beyond it. The motion and its forces are only those within the cell. By the forces that set off that motion, the phonons' mean energy is 59 meV, and so the Huang–Rhys factor is 27. That makes the band 0.73 eV wide at half its height in the cold, and 0.81 eV at 300 K. The two states' parabolas cross 0.76 eV up, which is the classical barrier to capture without light. Any error in HSE06's gap passes into these energies. Stiff modes rule the phonons' mean energy, so the Huang–Rhys factor is a lower bound. In our one test, HSE06 put the emission of C in GaN 0.6 eV too low.", "The charge −1 is stable by only 0.04 eV, which is within this method's error, so it may not be stable at all. HSE06 often makes so wide a gap too narrow, by a few tenths of an eV or, in the widest, by over 2 eV, so levels may lie further from one edge or both than is given, and one just inside the true gap may be missed."]}, "run_times": {"this_property": ["Our DFT code, r²SCAN single point (10 atoms, 72 k-points): 4 s on 4 vCPUs (AMD EPYC).", "Our DFT code, HSE06 single point with band energies (10 atoms, 60 k-points, bands at 2 k-points): 28 s on 16 vCPUs (AMD EPYC).", "Our DFT code, r²SCAN single point with band energies (10 atoms, 180 k-points, bands at 4 k-points): 5 s on 4 vCPUs (AMD EPYC).", "Our DFT code, r²SCAN DFPT Γ-point phonons, permittivity and Born charges with their ground state (10 atoms, 72 k-points, further k-points of its own for the field's response): 14 s on 16 vCPUs (AMD EPYC).", "pydefect, finite-size charge corrections, 71 runs: 2 to 3 s each on 4 vCPUs, summing to 2.5 min.", "Its runs, timed or not, include those on the perfect crystal, and the semilocal search for the defect's structures."]}}